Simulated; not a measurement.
{"formula": "C13H11NNiO6", "space_group": "P-1", "property": "band gap", "method": {"name": "HSE06, without phonons or spin–orbit coupling", "program": "dft", "known_error": "In our tests on 44 magnetic insulators of 3d metals, HSE06 missed the measured gap, mostly an edge of absorption, by 0.7 eV on average, and was usually too wide."}, "notes": ["Excitations within a partly filled d shell can absorb light far below this gap.", "Coordinates of k are in the reciprocal axes of the conventional cell.", "The remaining notes are on the crystal's structure and ground state.", "r²SCAN+rVV10 can choose the wrong magnetic order, or give one to a crystal that really has none."], "values": {"band_gap_eV": 4.12, "gap_type": "direct", "valence_top_at": "Γ", "conduction_bottom_at": "Γ", "least_direct_gap_eV": 4.12}, "structure": {"cell": {"a": 6.955, "b": 9.358, "c": 10.19, "alpha": 111.49, "beta": 101.48, "gamma": 95.69}, "sites": [["N", "2i", 0.0016, 0.1838, 0.4177], ["H", "2i", 0.0716, 0.5538, 0.7683], ["H", "2i", 0.0812, 0.4015, 0.964], ["H", "2i", 0.153, 0.822, 0.295], ["H", "2i", 0.2358, 0.9101, 0.9687], ["H", "2i", 0.2664, 0.5684, 0.4039], ["H", "2i", 0.2599, 0.6719, 0.0256], ["H", "2i", 0.2996, 0.8112, 0.6255], ["H", "2i", 0.302, 0.188, 0.4823], ["H", "2i", 0.3112, 0.9131, 0.2486], ["H", "2i", 0.3655, 0.9664, 0.8755], ["H", "2i", 0.4595, 0.6485, 0.7192], ["Ni", "2i", 0.0153, 0.9852, 0.7824], ["C", "2i", 0.0509, 0.4483, 0.671], ["C", "2i", 0.1366, 0.6191, 0.4249], ["C", "2i", 0.1559, 0.7528, 0.549], ["C", "2i", 0.1655, 0.2134, 0.0972], ["C", "2i", 0.1803, 0.2458, 0.5121], ["C", "2i", 0.2121, 0.3757, 0.6424], ["C", "2i", 0.2201, 0.4518, 0.0474], ["C", "2i", 0.2957, 0.3632, 0.1221], ["C", "2i", 0.3206, 0.6006, 0.0808], ["C", "2i", 0.39, 0.182, 0.7991], ["C", "2i", 0.4111, 0.4318, 0.7469], ["C", "2i", 0.4808, 0.4214, 0.2238], ["C", "2i", 0.4949, 0.339, 0.8167], ["O", "2i", 0.0206, 0.1562, 0.9848], ["O", "2i", 0.2024, 0.1598, 0.1947], ["O", "2i", 0.2024, 0.1515, 0.7607], ["O", "2i", 0.2105, 0.9255, 0.3068], ["O", "2i", 0.2449, 0.8974, 0.8714], ["O", "2i", 0.4995, 0.0924, 0.8302]], "relaxed_in": "r²SCAN+rVV10", "starting_structure": "a measured one from the Crystallography Open Database"}, "ground_state": {"method": "r²SCAN+rVV10", "program": "dft", "energy_above_hull_meV_per_atom": 163, "band_gap_eV": 2.63, "magnetic_order": "antiferromagnetic"}, "notes_on_the_results": {"notes": ["The conduction bands are as low at the zone-boundary point k = (0, 0.5, −0.5), to within 0.01 eV.", "The remaining notes are on the crystal's structure and ground state.", "Its volume ends 5% smaller than in the measured structure from which it began. The calculation leaves out thermal and zero-point expansion."]}, "run_times": {"this_property": ["HSE06 single point with band energies (64 atoms, 12 k-points, bands at 8 k-points, spin-polarised): 2.9 min on 16 vCPUs (AMD EPYC)."]}}